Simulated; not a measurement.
{"formula": "CuAlCl4", "space_group": "P-42c", "property": "Seebeck coefficient against doping and temperature", "of": {"carriers": "holes"}, "method": {"name": "Boltzmann equation at a constant relaxation time, on r²SCAN's bands with spin–orbit coupling", "program": "The DFT code and BoltzTraP2 26.3.1", "known_error": "In our only tests with gaps over 1 eV in r²SCAN, on three oxides and TiCoSb, whose gaps reach 2.2 eV, it fell short of all 14 measured coefficients, typically by a third. Our checks add no k-points between the lines that a note describes, so a value can occasionally be off by several times what they show, above all where many bands cross near an edge, as in a supercell."}, "notes": ["Each mass is that of one parabolic band with as many holes and the same conductivity or Seebeck coefficient.", "The values without an axis are for grains of all orientations side by side.", "While one sign of carrier conducts, the coefficient depends on how the relaxation time changes with energy, and not on its length. The second set of values has scattering in proportion to the density of states, which in doped crystals missed measurements by more, nearly always falling short, and sometimes had the wrong sign.", "Doping only moves the Fermi level in the static crystal's bands, which is crude at 10²¹ per cm³. Phonon drag and polarons are left out, and whether the crystal can be so doped or so heated isn't calculated.", "The remaining notes are on the crystal's structure and ground state.", "r²SCAN puts Cu's and Ag's filled d levels too high, so such a compound's gap is typically 1 to 2 eV too narrow, and can close."], "caution": "Some of these results are doubtful; see the notes after them.", "values": {"net_doping_per_cm3": [1e+18, 1e+19, 1e+20, 1e+21], "seebeck_coefficient_microvolt_per_K": {"300 K": [713, 515, 319, 143], "600 K": [825, 626, 429, 236], "900 K": [869, 671, 473, 276]}, "seebeck_coefficient_with_scattering_by_density_of_states_microvolt_per_K": {"300 K": [638, 440, 243, 58], "600 K": [750, 552, 354, 159], "900 K": [807, 609, 410, 214]}, "seebeck_coefficient_by_axis_microvolt_per_K": {"a": {"300 K": [733, 534, 339, 159], "600 K": [833, 634, 436, 242], "900 K": [872, 674, 476, 278]}, "c": {"300 K": [686, 488, 292, 115], "600 K": [810, 612, 414, 224], "900 K": [863, 664, 466, 270]}}, "conductivity_over_relaxation_time_1e18_per_ohm_m_s": {"300 K": [0.002, 0.02, 0.19, 1.4], "600 K": [0.00082, 0.0081, 0.081, 0.72], "900 K": [0.00052, 0.0052, 0.051, 0.49]}, "conductivity_over_relaxation_time_by_axis_1e18_per_ohm_m_s": {"a": {"300 K": [0.0018, 0.018, 0.17, 1.3], "600 K": [0.0008, 0.008, 0.079, 0.72], "900 K": [0.00052, 0.0052, 0.051, 0.49]}, "c": {"300 K": [0.0025, 0.025, 0.24, 1.5], "600 K": [0.00085, 0.0085, 0.084, 0.73], "900 K": [0.00052, 0.0052, 0.051, 0.48]}}, "fermi_level_below_the_valence_band_top_eV": {"300 K": [-0.16, -0.1, -0.04, 0.03], "600 K": [-0.4, -0.28, -0.16, -0.04], "900 K": [-0.66, -0.48, -0.3, -0.12]}, "conductivity_mass_in_electron_masses": {"300 K": [14, 14, 15, 20], "600 K": [35, 35, 35, 39], "900 K": [55, 55, 55, 58]}, "seebeck_mass_in_electron_masses": {"300 K": [5.5, 5.5, 5.5, 5.7], "600 K": [6.5, 6.5, 6.5, 6.5], "900 K": [6.1, 6.1, 6.1, 6.0]}, "highest_power_factor_over_relaxation_time_1e10_W_per_m_K2_s": {"300 K": 3.0, "600 K": 4.0, "900 K": 3.7}, "doping_at_that_power_factor_per_cm3": {"300 K": 6e+20, "600 K": 1e+21, "900 K": 1e+21}, "seebeck_coefficient_at_that_power_factor_microvolt_per_K": {"300 K": 180, "600 K": 236, "900 K": 276}, "gap_of_these_bands_eV": 3.03}, "structure": {"cell": {"a": 5.432, "c": 10.016}, "sites": [["Cu", "2e", 0, 0, 0], ["Al", "2b", 0.5, 0, 0.25], ["Cl", "8n", 0.2329, 0.2711, 0.6278]], "relaxed_in": "r²SCAN", "starting_structure": "a calculated one from the Materials Project"}, "ground_state": {"method": "r²SCAN", "program": "dft", "energy_above_hull_meV_per_atom": 0, "magnetic_order": "none"}, "notes_on_the_results": {"notes": ["The holes are so heavy that they may hop rather than move in bands, which the calculation assumes.", "The bands have a gap of 3.03 eV, against a gap of 3.07 eV without spin–orbit coupling.", "Within 0.3 eV of their top, the valence bands have maxima at M (one valley), at A (one valley, 0.08 eV lower), at M (one valley, 0.13 eV lower), at M (one valley, 0.16 eV lower) and further off at other points. Valleys with a barrier of under 15 meV between them count as one. Where two bands cross, the interpolation can make the crossing look like a valley.", "The sums count the calculated bands' states within 1.2 eV of the band edges, with BoltzTraP2's limit on the Fermi function's argument (fd._FD_XMAX) set to 60. For the second set, our script finds the mean squared velocity at each energy in bins of 0.005 meV, on up to eight randomly shifted k-meshes.", "BoltzTraP2 interpolated the bands from 261 k-points that symmetry leaves distinct, and misses further points near the edges by about 1 meV. The crystal's lattice planes lie up to 10.0 Å apart, so each k-point near a band edge was put on a line of 16 across the zone, at right angles to those planes. As a check, the sums were repeated with lines of half as many, and with a Fourier series that is smoother from one line to the next, each time with other random shifts. That changes the given tables of Seebeck coefficients and conductivities by 4% or less, with a coefficient's size taken as at least 86 μV/K and at most 500.", "The highest power factor is sought among the dopings of 10¹⁷ to 10²¹ per cm³ that give the coefficient the carriers' own sign, and leave the Fermi level within 0.5 eV of the gap. At 600 and 900 K it is still rising at one of those limits."]}, "run_times": {"this_property": ["r²SCAN+SOC single point with band energies, 3 runs (12 atoms, 36 k-points): from 13 s (bands at 17 k-points) to 25 s (bands at 59 k-points) on 16 vCPUs (AMD EPYC), summing to 52 s.", "r²SCAN+SOC single point with band energies (12 atoms, 36 k-points, bands at 207 k-points): 84 s on 16 vCPUs (Intel Xeon).", "BoltzTraP2, band interpolation and Boltzmann transport, 3 runs (12 atoms, 24 bands): from 16 s (141 irreducible k-points) to 22 s (261 irreducible k-points) on 4 vCPUs (AMD EPYC), summing to 59 s.", "BoltzTraP2, band interpolation and search for valleys (12 atoms, 24 bands, 60 irreducible k-points): 3 s on 4 vCPUs (AMD EPYC).", "Together these used 40 vCPU-minutes."]}}